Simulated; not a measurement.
{"formula": "RbCuFe2Cl8", "space_group": "C2/m", "property": "magnetic ground state among collinear orders", "method": {"name": "r²SCAN+U+rVV10 (U = 2.5 eV on Fe)", "program": "dft", "known_error": "On oxides and halides with a U in our tests, it told rightly whether a magnet has a net moment or is an antiferromagnet in 158 of 184, missed measured ordered moments by 0.3 μB on average, and gave an order to 10 of 11 that really have none. Its competing phases and elements may have used any of our builds. Put on one zero, their energies agreed within 0.13 meV per atom in nine of ten, but about one magnetic run in fifty ended in another state."}, "notes": ["The moments are spins alone, and a site's is that within a sphere whose radius is about 0.4 of its atom's shortest bond.", "A label such as Cl1 counts that element's sites, in the structure's order.", "r²SCAN binds monovalent Cu in halides too weakly against divalent Cu and the metal, by 0.3 to 0.5 eV for each Cu atom in our tests against measurement. So it makes the real CuCl, CuBr and CuI unstable, and halides with less Cu too stable.", "In our tests on five chlorides and bromides, the gap in r²SCAN with a U was up to 1.5 eV too narrow."], "caution": "Some of these results are doubtful; see the notes after them.", "values": {"magnetic_order": "antiferromagnetic", "kind_of_order_is_decided_in_this_method": true, "net_moment_μB_per_formula_unit": 0.0, "site_moments_μB": {"Cu": [0.09, -0.09], "Fe": [3.84, -3.84], "Cl1": [0.11, -0.11], "Cl2": [0.13, -0.13], "Cl3": [0.13, -0.13]}, "list_of_orders": [{"order": "the ground state's order (spins opposed in none of the Fe–Fe pairs at 4.66 Å, none at 5.35 Å and all at 5.62 Å)", "energy_meV_per_magnetic_atom": -5.4}, {"order": "spins opposed in none of the Fe–Fe pairs at 4.66 Å, all at 5.35 Å and all at 5.62 Å", "energy_meV_per_magnetic_atom": -4.6}, {"order": "spins opposed in all of the Fe–Fe pairs at 4.66 Å, none at 5.35 Å and half at 5.62 Å", "energy_meV_per_magnetic_atom": -4.0}, {"order": "spins opposed in all of the Fe–Fe pairs at 4.66 Å, all at 5.35 Å and half at 5.62 Å", "energy_meV_per_magnetic_atom": -3.5}, {"order": "parallel spins", "energy_meV_per_magnetic_atom": 0}]}, "structure": {"cell": {"a": 9.957, "b": 7.09, "c": 9.118, "beta": 100.15}, "sites": [["Rb", "2a", 0, 0, 0], ["Cu", "2c", 0, 0, 0.5], ["Fe", "4i", 0.3951, 0, 0.7091], ["Cl", "4i", 0.2383, 0, 0.5035], ["Cl", "4i", 0.3195, 0, 0.9229], ["Cl", "8j", 0.0288, 0.2487, 0.7021]], "relaxed_in": "r²SCAN+U+rVV10 (U = 2.5 eV on Fe)", "starting_structure": "a calculated one from the Alexandria database"}, "ground_state": {"method": "r²SCAN+U+rVV10", "program": "dft", "energy_above_hull_meV_per_atom": 62}, "notes_on_the_results": {"notes": ["By their coarse meshes of k-points, the list's energies can be several meV off.", "Spins are parallel out to 5.35 Å, and opposed in all of the Fe–Fe pairs at 5.62 Å and in all at 6.11 Å. The spins form alternating (010) layers, 3.5 Å apart.", "This is the lowest state found from 13 collinear starts. The list's distances and energies, per Fe, are from rougher runs with fewer k-points, on the structure relaxed from parallel spins. With the full k-points, and relaxed only where that promised a gain, this state lies 5.4 meV per Fe below parallel spins. Relaxing this order promised next to no gain, so its structure is the one to which the parallel start relaxed. The list leaves out further states, from −3.3 up."]}}